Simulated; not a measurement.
{"formula": "Ca7Co4Sn13", "space_group": "P4/m", "property": "electric field gradients and quadrupole couplings", "method": {"name": "r²SCAN", "program": "dft", "known_error": "In our tests on 74 crystals, none a known magnet or with a U, 83 quadrupole couplings lay typically 10% from the measured ones, but small ones can be far off, and in four salts with nearly degenerate d orbitals Fe's Mössbauer splittings were mostly 1.6 to 3 times too large."}, "notes": ["The gradients are for atoms at rest. Vzz is the tensor's principal value of largest size. A coupling is the size of eQVzz/h, for the isotope's tabulated quadrupole moment Q (Stone, IAEA, INDC(NDS)-0833, 2021). A site's number counts its element's sites in the structure's order.", "Spin–orbit coupling is left out, which can move the gradients at and beside Sn. In our tests it moved some heavy elements' by next to nothing, and Bi's in Bi₂Se₃ by over half.", "The gradients are those of the magnetic state, whose order, uneven filling of the orbitals or slight distortion can give a site a gradient or an asymmetry that the structure's symmetry forbids. Where it makes a site's atoms differ, the largest is given. An NQR line leaves out the hyperfine field of that order, which would split it.", "The remaining notes are on the crystal's structure and ground state.", "r²SCAN puts the magnetic metals Cr, Fe and Co too low in energy beside many of their compounds, so one that has been made can seem unstable, most of all where that element is among its competing phases."], "caution": "Some of these results are doubtful; see the notes after them.", "structure": {"cell": {"a": 11.145, "c": 4.609}, "sites": [["Ca", "1a", 0, 0, 0], ["Ca", "2f", 0, 0.5, 0.5], ["Ca", "4k", 0.3301, 0.3383, 0.5], ["Co", "4j", 0.1176, 0.7247, 0], ["Sn", "1c", 0.5, 0.5, 0], ["Sn", "4j", 0.1116, 0.281, 0], ["Sn", "4j", 0.2119, 0.5213, 0], ["Sn", "4k", 0.0765, 0.8042, 0.5]], "relaxed_in": "r²SCAN", "starting_structure": "a guess, made by putting other elements into another crystal's structure, and relaxing or resizing it with learned potentials"}, "values": {"sites": {"Ca1": {"Vzz_1e21_V_per_m2": 0.87, "asymmetry": 0.0, "isotope": "43Ca", "quadrupole_coupling_size_MHz": 0.854, "highest_NQR_line_MHz": 0.183}, "Ca2": {"Vzz_1e21_V_per_m2": -0.85, "asymmetry": 0.92, "isotope": "43Ca", "quadrupole_coupling_size_MHz": 0.842, "highest_NQR_line_MHz": 0.164}, "Ca3": {"Vzz_1e21_V_per_m2": 1.1, "asymmetry": 0.71, "isotope": "43Ca", "quadrupole_coupling_size_MHz": 1.09, "highest_NQR_line_MHz": 0.22}, "Co": {"Vzz_1e21_V_per_m2": 1.86, "asymmetry": 0.01, "Vzz_axis": "at right angles to c", "isotope": "59Co", "quadrupole_coupling_size_MHz": 18.9, "highest_NQR_line_MHz": 4.05}, "Sn1": {"Vzz_1e21_V_per_m2": -23.3, "asymmetry": 0.0}, "Sn2": {"Vzz_1e21_V_per_m2": -20.9, "asymmetry": 0.49}, "Sn3": {"Vzz_1e21_V_per_m2": 16.6, "asymmetry": 0.31}, "Sn4": {"Vzz_1e21_V_per_m2": 25.9, "asymmetry": 0.43}}}, "ground_state": {"method": "r²SCAN", "program": "dft", "energy_above_hull_meV_per_atom": 68, "magnetic_order": "antiferromagnetic"}, "notes_on_the_results": {"notes": ["Among the atoms of Co, Vzz lies along 2 different directions.", "By Löwdin's projections, Co's d orbitals hold 8.06 electrons, and dxy + dx²−y² − (dxz + dyz)/2 − dz² is +0.06, with z along the axis of Vzz. These counts move charge from anions to cations, so they compare only between sites with like neighbours, and to about 0.03 electron. A positive imbalance makes Vzz more positive, but uneven p orbitals, which aren't counted, often outweigh it.", "At Ca1, Ca2, Ca3, Sn1, Sn2, Sn3 and Sn4, a coarser mesh of k-points may change the gradient by up to a quarter, or by 0.04 × 10²¹ V/m² where it is small.", "Where the asymmetry is near 1, Vzz's sign and axis say little.", "The remaining notes are on the crystal's structure and ground state.", "Only some starts reach its moments, and DFT often gives such a metal moments that the real one lacks, so this one's may not be real."]}, "run_times": {"this_property": ["r²SCAN single point with electric field gradients, 2 runs (48 atoms, spin-polarised): 70 s (54 k-points) and 2.6 min (96 k-points) on 16 vCPUs (AMD EPYC).", "r²SCAN single point (48 atoms, 96 k-points, spin-polarised): 5.4 min on 16 vCPUs (Intel Xeon).", "Together these used 2.4 vCPU-hours."]}}